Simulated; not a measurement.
{"material": "amorphous SnO₂", "defect": "Nb in place of Sn", "method": "These results are calculated by density functional theory, in the hybrid HSE06 unless a key names another functional. The film is modelled by 6 periodic cells, with no surface, which were chosen from 8 for a low energy and a wide gap. First the learned potential PET-MAD-S 1.6 quenched them from the melt at about 60 K/ps, with springs to keep hot anions from pairing. r²SCAN then aged each by keeping whichever of over 100 local disturbances lowered it, and r²SCAN+rVV10 relaxed it to zero stress. Plain r²SCAN then relaxed its atoms once more. Each site is a random Sn atom of a cell. The film only relaxes about the defect, and isn't melted or annealed with it, so an impurity that was there during growth may be bonded otherwise. Our plane-wave PAW DFT code relaxed each charge at fixed volume and spin, first in r²SCAN (500 eV) from distorted starts and from the neighbouring charges' structures, and then in HSE06 (450 eV) from the best of those, at the k-point (¼, ¼, ¼), with Γ too for the band edges. Spin–orbit coupling and zero-point motion are left out. Charged cells have Kumagai and Oba's correction, and vertical levels that of Gake et al., both in our own code, with the film's dielectric constants from perturbation theory in r²SCAN, at Γ in one to three of its cells.", "known_error": "In our tests, mostly on vacancies, H and main-group guests in oxides and nitrides, a site's thermodynamic level in HSE06 moved by 0.05 eV in VASP at the same structures (root mean square), by 0.2 in a cell four times as large, and by 0.2 with 60% more starts, which moved a mean of six sites by 0.1. Most hardly moved, and a few by 1 eV or more. Those starts moved HSE06's vertical levels by 0.4 eV, and formation energies in both HSE06 and r²SCAN by 0.2, apart from two sites in Si₃N₄. Where we compared them, HSE06's gaps of such cells lay from about 1.5 eV under measured ones (SiO₂ and AlN) to about 1 over (Nb₂O₅), so whether a level near an edge is in a real film's gap isn't settled.", "check_against_measurements": "In HSE06, eleven vertical levels in amorphous oxides were 0.9 eV from measured absorption, photoemission and detrapping energies (root mean square), which misses our bar of 0.6, though an absorption also has the attraction that these leave out. The error in a change was 1.2 eV, against 2.1 for predicting none. HSE06's thermodynamic levels in two silicate glasses failed against redox potentials in melts: under 80% of pairs were in order, and changes were worse than predicting none. A melt compensates each charge and these cells don't, and the errors follow the defect's charge, by about 1 eV for each unit.", "definitions": "A level is the Fermi level at which two relaxed charges are equal in energy, whatever barrier lies between them. A vertical level keeps the atoms of its first charge, and has no attraction between electron and hole. Each method's edges are its own highest filled and lowest empty levels of the same cell with nothing added. They can be tail states, and they and the film's own traps can lie on the miscoordinated atoms that a fast quench leaves. U is the level at which a charge gains an electron less that at which it loses one. It is given only at sites where every carrier is on or beside the defect, and the spin on the Nb changes in both steps with no bond between anions made or broken, so its mean needn't be the difference of the mean levels. A carrier counts as spread if under about half of it lies in a sphere of 15 atoms' volume. So small a cell can't hold a shallow, hydrogen-like state. A state with no unpaired electron is spin-restricted. Each method has its own state of each charge, which is the lowest that it found, except that one with a spread carrier has to be 0.7 eV lower to count, and one with a carrier trapped elsewhere 0.5 eV. Charges that weren't tried can be lower, as the film itself can trap further carriers. A bond is any contact within 0.45 Å of the covalent radii's sum that no third atom bridges at over 80°. Formation energies have the Fermi level at the method's own valence edge, and exchange atoms with bcc Nb and grey Sn. They leave out what the glass itself gained, where undoing the defect shows a gain. If the Nb held all the change, its formal valence would be the charge plus 4. An atom's spin or share is that in its Voronoi cell.", "charges_tried": ["+1", "0", "−1"], "site": "1 of 6", "place_angstrom": [2.92, 10.64, 7.94], "bonds_of_the_Sn_that_was_there_in_r2scan": "O at 1.98, O at 2.06, O at 2.11, O at 2.13, O at 2.18, O at 2.25 Å", "the_host_cells_atoms_by_number_of_bonds_in_r2scan": {"O": {"2": 5, "3": 62, "4": 3}, "Sn": {"5": 4, "6": 29, "7": 2}}, "structure_before_relaxing_made_from_the_r2scan_host": {"lattice_angstrom": [[10.602, -0.053, 0.239], [-0.054, 11.12, -0.264], [0.242, -0.263, 10.924]], "positions_angstrom": {"O1": [1.65, 2.74, 5.68], "O2": [2.66, 5.49, 4.96], "O3": [7.41, 0.37, 5.89], "O4": [7.92, 1.94, 10.71], "O5": [7.89, 7.02, 9.37], "O6": [4.14, 10.23, 9.63], "O7": [2.91, 3.25, 3.35], "O8": [1.44, 6.96, 2.18], "O9": [3.65, 5.37, 1.95], "O10": [7.03, 9.07, 6.51], "O11": [3.47, 8.07, 3.47], "O12": [10.65, 2.33, 10.8], "O13": [3.92, 4.09, 7.29], "O14": [6.04, 5.16, 8.95], "O15": [4.78, 7.56, 8.81], "O16": [5.11, 10.48, 3.61], "O17": [9.92, 7.52, 5.98], "O18": [1.2, 3.6, 8.35], "O19": [5.1, 0.08, 7.73], "O20": [2.6, 2.43, 0.7], "O21": [1.76, 8.04, 5.67], "O22": [6.8, 9.24, 9.36], "O23": [4.66, 9.25, 1.39], "O24": [6.0, 4.23, 0.2], "O25": [6.29, 0.24, 0.86], "O26": [1.23, 9.69, 3.37], "O27": [10.28, 8.67, 0.26], "O28": [3.11, 0.75, 3.04], "O29": [4.24, 9.07, 6.22], "O30": [2.21, -0.26, 6.39], "O31": [0.73, 4.78, 10.64], "O32": [10.18, 0.69, 7.74], "O33": [8.98, 3.09, 8.54], "O34": [6.59, 1.6, 3.68], "O35": [6.72, 6.08, 1.84], "O36": [3.02, 1.63, 8.25], "O37": [5.17, 6.5, 6.67], "O38": [0.28, 1.32, 3.95], "O39": [4.67, 1.36, 5.63], "O40": [7.97, 6.03, 4.22], "O41": [9.54, 6.23, 1.57], "O42": [0.48, 0.4, 1.63], "O43": [7.64, 8.59, 0.93], "O44": [5.81, 3.66, 4.88], "O45": [5.17, 2.55, 1.91], "O46": [4.93, 7.05, 0.31], "O47": [6.6, 2.84, 7.31], "O48": [5.47, 1.95, 9.53], "O49": [8.61, 4.67, 10.46], "O50": [2.73, 6.84, 10.25], "O51": [7.82, 0.35, 8.64], "O52": [9.52, 8.58, 3.3], "O53": [3.47, 4.07, 9.98], "O54": [8.45, 3.22, 2.33], "O55": [2.49, 6.27, 7.48], "O56": [9.6, 10.63, 10.35], "O57": [7.67, 5.95, 6.82], "O58": [8.22, 11.07, 2.39], "O59": [10.66, 5.15, 7.08], "O60": [10.64, 6.65, 9.26], "O61": [1.75, 9.07, 8.59], "O62": [0.66, 3.79, 2.19], "O63": [6.53, 8.31, 3.24], "O64": [2.26, 9.52, 0.71], "O65": [1.62, 0.42, 9.66], "O66": [8.85, 3.56, 5.44], "O67": [9.93, 10.46, 5.32], "O68": [9.52, 8.97, 8.14], "O69": [0.2, 5.81, 4.02], "O70": [4.99, 6.31, 4.19], "Sn71": [1.95, 5.13, 3.09], "Sn72": [6.92, 5.88, 10.75], "Sn73": [9.34, 5.52, 5.63], "Sn74": [7.15, 1.9, 1.73], "Sn75": [8.64, 10.34, 6.86], "Sn76": [3.64, 7.3, 5.5], "Sn77": [6.51, 9.97, 2.09], "Sn78": [0.96, 10.14, 10.61], "Sn79": [3.13, 9.88, 2.65], "Sn80": [7.07, 3.28, 9.33], "Sn81": [10.19, 4.69, 9.04], "Sn82": [4.15, 3.81, 0.77], "Sn83": [4.93, 7.07, 2.36], "Sn84": [4.71, 2.22, 7.49], "Sn85": [6.59, 7.56, 7.84], "Sn86": [0.79, 0.98, 5.91], "Sn87": [4.02, 8.39, 10.51], "Sn88": [3.98, 5.65, 8.75], "Sn89": [5.54, 10.44, 5.61], "Sn90": [6.33, 5.49, 5.34], "Sn91": [4.56, 2.13, 3.8], "Sn92": [0.55, 7.86, 4.03], "Sn93": [9.67, 4.19, 1.18], "Sn94": [8.71, 8.8, 10.06], "Sn95": [9.99, 10.62, 3.24], "Sn96": [6.08, -0.03, 9.67], "Sn97": [1.54, 1.96, 2.46], "Sn98": [2.0, 2.49, 9.81], "Sn99": [9.46, 1.25, 9.55], "Sn100": [8.16, 7.27, 2.6], "Sn101": [7.34, 2.36, 5.42], "Sn102": [0.69, 6.99, 0.25], "Sn103": [2.0, 4.42, 6.6], "Sn104": [0.64, 7.77, 7.4], "Nb105": [2.92, 10.64, 7.94]}}, "gap_in_hse06_ev": 2.41, "gap_in_r2scan_ev": 1.31, "levels": [{"charges": "+1/0", "above_valence_edge_in_hse06_ev": null, "below_conduction_edge_in_hse06_ev": null, "notes_on_hse06": ["Here there is no value, as a carrier is spread over the cell at charge 0."]}, {"charges": "0/−1", "above_valence_edge_in_hse06_ev": null, "below_conduction_edge_in_hse06_ev": null, "notes_on_hse06": ["Here there is no value, as a carrier is spread over the cell at charge 0 and −1."]}], "states_in_hse06": [{"charge": "+1", "unpaired_electrons": 0, "lowest_of_the_charges_tried_at_fermi_levels": "throughout the gap", "formation_energy_in_r2scan_ev": -5.98, "correction_included_in_hse06_ev": 0.14, "bonds_of_the_added_Nb": "O at 1.82, O at 1.90, O at 2.08, O at 2.08, O at 2.17, O at 2.19, O at 2.49 Å", "unpaired_electrons_tried_in_either_method": [0], "starts": {"HSE06": 1, "r²SCAN": 6}, "largest_force_ev_per_angstrom": 0.053, "relaxed_positions_of_atoms_that_moved_over_0.15_angstrom": {"O30": [2.13, -0.15, 6.57], "O61": [1.88, 9.05, 8.32], "O65": [1.72, 0.26, 9.61]}}, {"charge": "0", "unpaired_electrons": 1, "carriers": "some spread over the cell", "bonds_of_the_added_Nb": "O at 1.82, O at 1.90, O at 2.08, O at 2.09, O at 2.17, O at 2.18, O at 2.47 Å", "atoms_with_most_spin": [{"atom": "Sn85", "spin": 0.03, "from_the_added_atom_angstrom": 4.8, "bonds": "O at 2.05, O at 2.07, O at 2.07, O at 2.12, O at 2.18, O at 2.28 Å"}], "unpaired_electrons_tried_in_either_method": [1], "starts": {"HSE06": 2, "r²SCAN": 7}, "largest_force_ev_per_angstrom": 0.037, "relaxed_positions_of_atoms_that_moved_over_0.15_angstrom": {"O29": [4.12, 9.16, 6.25], "O30": [2.13, -0.15, 6.56], "O61": [1.89, 9.06, 8.34], "O65": [1.72, 0.27, 9.6]}}, {"charge": "−1", "unpaired_electrons": 0, "carriers": "some spread over the cell", "bonds_of_the_added_Nb": "O at 1.82, O at 1.90, O at 2.08, O at 2.10, O at 2.17, O at 2.19, O at 2.44 Å", "other_minima": [{"uncorrected_energy_over_this_in_hse06_ev": 0.8, "unpaired_electrons": 2}, {"uncorrected_energy_over_this_in_hse06_ev": 1.0, "unpaired_electrons": 2}], "unpaired_electrons_tried_in_either_method": [0, 2], "starts": {"HSE06": 4, "r²SCAN": 10}, "largest_force_ev_per_angstrom": 0.025, "relaxed_positions_of_atoms_that_moved_over_0.15_angstrom": {"O29": [4.1, 9.17, 6.27], "O30": [2.12, -0.15, 6.56], "O61": [1.89, 9.06, 8.35], "O65": [1.71, 0.28, 9.6]}}]}